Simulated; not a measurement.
{"formula": "K2GeO2S", "space_group": "C2/m", "property": "spin–orbit splittings at the band edges", "method": {"name": "r²SCAN with spin–orbit coupling", "program": "dft", "known_error": "In our tests on 11 semiconductors with no atom heavier than tellurium, r²SCAN's split-off energies were typically 5% under the measured ones (in Carrier and Wei, arXiv:cond-mat/0403409), while its gaps are usually too narrow, and its spin splittings have had only one test against measurement (Sakano et al., arXiv:1205.3005)."}, "notes": ["The bands, and so the gap, were made self-consistent with spin–orbit coupling, with no atom moved.", "The crystal has an inversion, which with time reversal keeps every level twofold, so no band's spins are split.", "Coordinates of k are in the reciprocal axes of the conventional cell.", "The remaining notes are on the crystal's structure and ground state.", "The gap in r²SCAN is typically 20 to 30% too narrow, by our tests."], "structure": {"cell": {"a": 12.562, "b": 6.316, "c": 8.195, "beta": 127.25}, "sites": [["K", "4i", 0.0875, 0, 0.3132], ["K", "4i", 0.3603, 0, 0.2567], ["Ge", "4i", 0.3816, 0, 0.8144], ["O", "4g", 0, 0.2983, 0], ["O", "4i", 0.3747, 0, 0.5991], ["S", "4i", 0.1955, 0, 0.7731]], "relaxed_in": "r²SCAN", "starting_structure": "a calculated one, made by putting other elements into a structure from the Materials Project or the Crystallography Open Database and relaxing it with the learned potential PET-OMat"}, "values": {"r²SCAN_gap_without_the_coupling_eV": 3.54, "r²SCAN_gap_with_the_coupling_eV": 3.54, "valence_top_at": "near k = (0.02, 0.27, 0)", "conduction_bottom_at": "Γ", "valence_spin_splitting_meV": 0, "valence_spin_splitting_coefficient_α_eV_Å": 0, "conduction_spin_splitting_meV": 0, "conduction_spin_splitting_coefficient_α_eV_Å": 0}, "ground_state": {"method": "r²SCAN", "program": "dft", "energy_above_hull_meV_per_atom": 35, "magnetic_order": "none"}, "notes_on_the_results": {"notes": ["Without the coupling, neither edge is a threefold level that lies clear of the other bands, so no split-off energy is given."]}, "run_times": {"this_property": ["r²SCAN+SOC single point with band energies (12 atoms, 36 k-points, with a search for the band edges over many further k-points): 19 s on 16 vCPUs (Intel Xeon)."]}}